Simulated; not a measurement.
{"material": "amorphous Ge₂In₂O₇ on GaN", "family": "amorphous insulators on GaN and silicon carbide", "design": {"channel": "GaN", "host": "In", "guest": "Ge", "share": 0.5, "nitrogen": 0}, "what": "one periodic stack of amorphous Ge₂In₂O₇ and GaN(0001), with two interfaces", "formula": "Ga120In22Ge22H18N120O86", "method": "Quenched from the melt with the learned potential PET-MAD, and partly relaxed in r²SCAN with the channel's inner planes held. The barriers use this stack's line-up, HSE06 edges for the channel, and dielectric-dependent PBE0 edges for the vibrating glass. The channel is two mirrored halves, whose backs are capped with hydrogen and face each other across a gap.", "check_against_measurements": {"summary": "Barriers for holes were compared with 18 photoemission values from three groups, mostly of simple oxides on GaN. A change of insulator within one group's values was 0.63 eV off, against 1.03 eV for predicting no change, but among the metal oxides alone it was hardly better than predicting no change. Barriers for electrons failed the same check (1.6 eV off, no better than no change), and oxynitrides, the interface's own dipole and the other properties are unchecked.", "properties": {"barrier for holes": {"bar": "missed, with an error in a change of 0.63 eV, where 0.5 was allowed and predicting no change gives 1.03", "least_change_taken_as_resolved": "0.65 eV"}}, "failed": {"barrier for electrons": "an error in a change of 1.63 eV, against a bar of 0.50 and 1.60 for predicting no change"}}, "known_limit": "Against 12 measured cases on GaN and SiC, ten of this method's conduction edges were within about 0.8 eV, as often high as low. MgO's was about 3 eV too low, and that of an oxide of Al and Ti 1.5 eV too high. So a change in the barrier for electrons between insulators was no better than predicting none.", "caveats": ["By our own rule, a cell is partly crystallised if its cations' strongest Bragg peak is over half a perfect crystal's. Glassy ones have 0.15 to 0.4 of it, and some lie between.", "The hybrid's gaps of these glasses can miss those of real films by about 2 eV either way. Silica's is 9.9 eV against a measured 8.9 (Afanas'ev and Stesmans, 2000), and MgO's barriers on GaN are 2.3 eV for holes and 0.1 for electrons, against a measured 1.2 and 2.8 (Supardan and colleagues, 2019)."], "quench_ps": 13.8, "partly_crystallised": false, "strongest_bragg_peak_of_the_cations": 0.363, "barriers_ev": {"electrons": -0.388, "holes": 1.198}, "r2scan_gap_at_one_k_point_ev": 1.66, "largest_force_left_ev_angstrom": 1.124, "structure_from_learned_potential": {"lattice_angstrom": [[9.567, 5.524, 0.0], [-9.567, 5.524, 0.0], [0.0, 0.0, 46.531]], "sites_fractional": [["Ga", 0.0, 0.5027, 0.6019], ["Ga", 0.1677, 0.8329, 0.6026], ["Ga", 0.0066, 0.0046, 0.6014], ["Ga", 0.1704, 0.336, 0.606], ["Ga", 0.3285, 0.6667, 0.6044], ["Ga", 0.3379, 0.1712, 0.6034], ["Ga", 0.5026, 0.501, 0.6037], ["Ga", 0.6696, 0.8391, 0.6055], ["Ga", 0.5012, 0.0017, 0.6025], ["Ga", 0.6688, 0.337, 0.6018], ["Ga", 0.8341, 0.6691, 0.6015], ["Ga", 0.8367, 0.1704, 0.6028], ["N", 0.1666, 0.6673, 0.5883], ["N", 0.3345, 0.0022, 0.5897], ["N", 0.1732, 0.1738, 0.5891], ["N", 0.3354, 0.5032, 0.5906], ["N", 0.4992, 0.8325, 0.5905], ["N", 0.5023, 0.3361, 0.5886], ["N", 0.6667, 0.6718, 0.5902], ["N", 0.8364, 0.0021, 0.5894], ["N", 0.6674, 0.1689, 0.589], ["N", 0.8339, 0.5021, 0.5881], ["N", 0.0022, 0.834, 0.5885], ["N", 0.0043, 0.3365, 0.5902], ["Ga", 0.1671, 0.6668, 0.547], ["Ga", 0.3335, 0.0005, 0.5475], ["Ga", 0.1681, 0.1686, 0.5475], ["Ga", 0.3332, 0.5001, 0.5483], ["Ga", 0.4997, 0.8324, 0.548], ["Ga", 0.5001, 0.3337, 0.5472], ["Ga", 0.6661, 0.6676, 0.5478], ["Ga", 0.8332, 0.9997, 0.5475], ["Ga", 0.6668, 0.167, 0.5472], ["Ga", 0.8335, 0.5002, 0.5467], ["Ga", 0.0006, 0.8333, 0.547], ["Ga", 0.0013, 0.3337, 0.5478], ["N", 0.0, 0.5, 0.5334], ["N", 0.1667, 0.8333, 0.5334], ["N", 0.0, 0.0, 0.5334], ["N", 0.1667, 0.3333, 0.5334], ["N", 0.3333, 0.6667, 0.5334], ["N", 0.3333, 0.1667, 0.5334], ["N", 0.5, 0.5, 0.5334], ["N", 0.6667, 0.8333, 0.5334], ["N", 0.5, 0.0, 0.5334], ["N", 0.6667, 0.3333, 0.5334], ["N", 0.8333, 0.6667, 0.5334], ["N", 0.8333, 0.1667, 0.5334], ["Ga", 0.0, 0.5, 0.4914], ["Ga", 0.1667, 0.8333, 0.4914], ["Ga", 0.0, 0.0, 0.4914], ["Ga", 0.1667, 0.3333, 0.4914], ["Ga", 0.3333, 0.6667, 0.4914], ["Ga", 0.3333, 0.1667, 0.4914], ["Ga", 0.5, 0.5, 0.4914], ["Ga", 0.6667, 0.8333, 0.4914], ["Ga", 0.5, 0.0, 0.4914], ["Ga", 0.6667, 0.3333, 0.4914], ["Ga", 0.8333, 0.6667, 0.4914], ["Ga", 0.8333, 0.1667, 0.4914], ["N", 0.1667, 0.6667, 0.4776], ["N", 0.3333, 1.0, 0.4776], ["N", 0.1667, 0.1667, 0.4776], ["N", 0.3333, 0.5, 0.4776], ["N", 0.5, 0.8333, 0.4776], ["N", 0.5, 0.3333, 0.4776], ["N", 0.6667, 0.6667, 0.4776], ["N", 0.8333, 1.0, 0.4776], ["N", 0.6667, 0.1667, 0.4776], ["N", 0.8333, 0.5, 0.4776], ["N", 0.0, 0.8333, 0.4776], ["N", 1.0, 0.3333, 0.4776], ["Ga", 0.1667, 0.6667, 0.4355], ["Ga", 0.3333, 1.0, 0.4355], ["Ga", 0.1667, 0.1667, 0.4355], ["Ga", 0.3333, 0.5, 0.4355], ["Ga", 0.5, 0.8333, 0.4355], ["Ga", 0.5, 0.3333, 0.4355], ["Ga", 0.6667, 0.6667, 0.4355], ["Ga", 0.8333, 1.0, 0.4355], ["Ga", 0.6667, 0.1667, 0.4355], ["Ga", 0.8333, 0.5, 0.4355], ["Ga", 0.0, 0.8333, 0.4355], ["Ga", 1.0, 0.3333, 0.4355], ["N", 0.0, 0.5, 0.4218], ["N", 0.1667, 0.8333, 0.4218], ["N", 0.0, 0.0, 0.4218], ["N", 0.1667, 0.3333, 0.4218], ["N", 0.3333, 0.6667, 0.4218], ["N", 0.3333, 0.1667, 0.4218], ["N", 0.5, 0.5, 0.4218], ["N", 0.6667, 0.8333, 0.4218], ["N", 0.5, 0.0, 0.4218], ["N", 0.6667, 0.3333, 0.4218], ["N", 0.8333, 0.6667, 0.4218], ["N", 0.8333, 0.1667, 0.4218], ["Ga", 0.0, 0.5, 0.3797], ["Ga", 0.1667, 0.8333, 0.3797], ["Ga", 0.0, 0.0, 0.3797], ["Ga", 0.1667, 0.3333, 0.3797], ["Ga", 0.3333, 0.6667, 0.3797], ["Ga", 0.3333, 0.1667, 0.3797], ["Ga", 0.5, 0.5, 0.3797], ["Ga", 0.6667, 0.8333, 0.3797], ["Ga", 0.5, 0.0, 0.3797], ["Ga", 0.6667, 0.3333, 0.3797], ["Ga", 0.8333, 0.6667, 0.3797], ["Ga", 0.8333, 0.1667, 0.3797], ["N", 0.1667, 0.6667, 0.366], ["N", 0.3333, 1.0, 0.366], ["N", 0.1667, 0.1667, 0.366], ["N", 0.3333, 0.5, 0.366], ["N", 0.5, 0.8333, 0.366], ["N", 0.5, 0.3333, 0.366], ["N", 0.6667, 0.6667, 0.366], ["N", 0.8333, 1.0, 0.366], ["N", 0.6667, 0.1667, 0.366], ["N", 0.8333, 0.5, 0.366], ["N", 0.0, 0.8333, 0.366], ["N", 1.0, 0.3333, 0.366], ["H", 0.3333, 1.0, 0.344], ["H", 0.1667, 0.1667, 0.344], ["H", 0.3333, 0.5, 0.344], ["H", 0.5, 0.8333, 0.344], ["H", 0.6667, 0.6667, 0.344], ["H", 0.6667, 0.1667, 0.344], ["H", 0.8333, 0.5, 0.344], ["H", 0.0, 0.8333, 0.344], ["H", 1.0, 0.3333, 0.344], ["Ga", 0.0014, 0.4989, 0.9984], ["Ga", 0.1682, 0.8318, 0.0004], ["Ga", 0.999, 0.0004, 0.0014], ["Ga", 0.1653, 0.3327, 0.9994], ["Ga", 0.3347, 0.668, 0.9991], ["Ga", 0.3333, 0.1671, 0.0009], ["Ga", 0.5016, 0.5008, 0.0001], ["Ga", 0.67, 0.8366, 0.0002], ["Ga", 0.5007, 0.0042, 0.9999], ["Ga", 0.6659, 0.3333, 0.9996], ["Ga", 0.8353, 0.6667, 0.0007], ["Ga", 0.8327, 0.1635, 0.9995], ["N", 0.1678, 0.6645, 0.0137], ["N", 0.3335, 1.0, 0.0142], ["N", 0.1673, 0.1676, 0.0139], ["N", 0.333, 0.5008, 0.0131], ["N", 0.5007, 0.8358, 0.0128], ["N", 0.4996, 0.3343, 0.0143], ["N", 0.668, 0.6688, 0.0138], ["N", 0.8334, 0.0, 0.0149], ["N", 0.6681, 0.1672, 0.0137], ["N", 0.8344, 0.4984, 0.0132], ["N", 0.0021, 0.8341, 0.0142], ["N", 0.9987, 0.3315, 0.0133], ["Ga", 0.1667, 0.6659, 0.0554], ["Ga", 0.3334, 0.9998, 0.0558], ["Ga", 0.167, 0.1672, 0.0557], ["Ga", 0.3332, 0.5001, 0.0552], ["Ga", 0.4999, 0.8336, 0.0552], ["Ga", 0.5003, 0.3337, 0.0558], ["Ga", 0.667, 0.6671, 0.0556], ["Ga", 0.8333, 0.0003, 0.0561], ["Ga", 0.6672, 0.1669, 0.0554], ["Ga", 0.8338, 0.4994, 0.0552], ["Ga", 0.0004, 0.8334, 0.0558], ["Ga", 0.9998, 0.3332, 0.0552], ["N", 0.0, 0.5, 0.0696], ["N", 0.1667, 0.8333, 0.0696], ["N", 0.0, 0.0, 0.0696], ["N", 0.1667, 0.3333, 0.0696], ["N", 0.3333, 0.6667, 0.0696], ["N", 0.3333, 0.1667, 0.0696], ["N", 0.5, 0.5, 0.0696], ["N", 0.6667, 0.8333, 0.0696], ["N", 0.5, 0.0, 0.0696], ["N", 0.6667, 0.3333, 0.0696], ["N", 0.8333, 0.6667, 0.0696], ["N", 0.8333, 0.1667, 0.0696], ["Ga", 0.0, 0.5, 0.1116], ["Ga", 0.1667, 0.8333, 0.1116], ["Ga", 0.0, 0.0, 0.1116], ["Ga", 0.1667, 0.3333, 0.1116], ["Ga", 0.3333, 0.6667, 0.1116], ["Ga", 0.3333, 0.1667, 0.1116], ["Ga", 0.5, 0.5, 0.1116], ["Ga", 0.6667, 0.8333, 0.1116], ["Ga", 0.5, 0.0, 0.1116], ["Ga", 0.6667, 0.3333, 0.1116], ["Ga", 0.8333, 0.6667, 0.1116], ["Ga", 0.8333, 0.1667, 0.1116], ["N", 0.1667, 0.6667, 0.1254], ["N", 0.3333, 1.0, 0.1254], ["N", 0.1667, 0.1667, 0.1254], ["N", 0.3333, 0.5, 0.1254], ["N", 0.5, 0.8333, 0.1254], ["N", 0.5, 0.3333, 0.1254], ["N", 0.6667, 0.6667, 0.1254], ["N", 0.8333, 1.0, 0.1254], ["N", 0.6667, 0.1667, 0.1254], ["N", 0.8333, 0.5, 0.1254], ["N", 0.0, 0.8333, 0.1254], ["N", 1.0, 0.3333, 0.1254], ["Ga", 0.1667, 0.6667, 0.1674], ["Ga", 0.3333, 1.0, 0.1674], ["Ga", 0.1667, 0.1667, 0.1674], ["Ga", 0.3333, 0.5, 0.1674], ["Ga", 0.5, 0.8333, 0.1674], ["Ga", 0.5, 0.3333, 0.1674], ["Ga", 0.6667, 0.6667, 0.1674], ["Ga", 0.8333, 1.0, 0.1674], ["Ga", 0.6667, 0.1667, 0.1674], ["Ga", 0.8333, 0.5, 0.1674], ["Ga", 0.0, 0.8333, 0.1674], ["Ga", 1.0, 0.3333, 0.1674], ["N", 0.0, 0.5, 0.1812], ["N", 0.1667, 0.8333, 0.1812], ["N", 0.0, 0.0, 0.1812], ["N", 0.1667, 0.3333, 0.1812], ["N", 0.3333, 0.6667, 0.1812], ["N", 0.3333, 0.1667, 0.1812], ["N", 0.5, 0.5, 0.1812], ["N", 0.6667, 0.8333, 0.1812], ["N", 0.5, 0.0, 0.1812], ["N", 0.6667, 0.3333, 0.1812], ["N", 0.8333, 0.6667, 0.1812], ["N", 0.8333, 0.1667, 0.1812], ["Ga", 0.0, 0.5, 0.2233], ["Ga", 0.1667, 0.8333, 0.2233], ["Ga", 0.0, 0.0, 0.2233], ["Ga", 0.1667, 0.3333, 0.2233], ["Ga", 0.3333, 0.6667, 0.2233], ["Ga", 0.3333, 0.1667, 0.2233], ["Ga", 0.5, 0.5, 0.2233], ["Ga", 0.6667, 0.8333, 0.2233], ["Ga", 0.5, 0.0, 0.2233], ["Ga", 0.6667, 0.3333, 0.2233], ["Ga", 0.8333, 0.6667, 0.2233], ["Ga", 0.8333, 0.1667, 0.2233], ["N", 0.1667, 0.6667, 0.237], ["N", 0.3333, 1.0, 0.237], ["N", 0.1667, 0.1667, 0.237], ["N", 0.3333, 0.5, 0.237], ["N", 0.5, 0.8333, 0.237], ["N", 0.5, 0.3333, 0.237], ["N", 0.6667, 0.6667, 0.237], ["N", 0.8333, 1.0, 0.237], ["N", 0.6667, 0.1667, 0.237], ["N", 0.8333, 0.5, 0.237], ["N", 0.0, 0.8333, 0.237], ["N", 1.0, 0.3333, 0.237], ["H", 0.3333, 1.0, 0.2589], ["H", 0.1667, 0.1667, 0.2589], ["H", 0.3333, 0.5, 0.2589], ["H", 0.5, 0.8333, 0.2589], ["H", 0.6667, 0.6667, 0.2589], ["H", 0.6667, 0.1667, 0.2589], ["H", 0.8333, 0.5, 0.2589], ["H", 0.0, 0.8333, 0.2589], ["H", 1.0, 0.3333, 0.2589], ["Ge", 0.548, 0.6799, 0.8752], ["O", 0.3661, 0.33, 0.6875], ["In", 0.6896, 0.9994, 0.8627], ["O", 0.4963, 0.0216, 0.9594], ["Ge", 0.1511, 0.613, 0.7899], ["O", 0.1684, 0.329, 0.9596], ["O", 0.1465, 0.9988, 0.8017], ["O", 0.6792, 0.8713, 0.6453], ["O", 0.5237, 0.6701, 0.9134], ["O", 0.7242, 0.1796, 0.8368], ["O", 0.1191, 0.352, 0.8394], ["Ge", 0.769, 0.4217, 0.888], ["O", 0.6939, 0.3034, 0.7359], ["Ge", 0.2505, 0.0393, 0.8349], ["O", 0.6015, 0.8896, 0.8159], ["O", 0.8357, 0.6701, 0.6413], ["O", 0.0656, 0.9801, 0.7468], ["In", 0.4646, 0.3339, 0.883], ["In", 0.9748, 0.3222, 0.9321], ["O", 0.1213, 0.9892, 0.9084], ["O", 0.9917, 0.003, 0.9618], ["In", 0.1156, 0.8159, 0.721], ["O", 0.6207, 0.276, 0.7995], ["O", 0.9057, 0.5217, 0.8612], ["In", 0.6805, 0.6389, 0.9351], ["O", 0.6447, 0.3375, 0.8588], ["Ge", 0.4767, 0.7267, 0.8001], ["O", 0.6917, 0.9883, 0.9108], ["O", 0.7084, 0.8103, 0.8643], ["O", 0.9729, 0.1182, 0.8012], ["O", 0.5169, 0.0019, 0.643], ["O", 0.8226, 0.3266, 0.9067], ["O", 0.372, 0.1808, 0.6432], ["O", 0.6798, 0.8601, 0.9603], ["O", 0.804, 0.8015, 0.7875], ["O", 0.2844, 0.6377, 0.6438], ["O", 0.001, 0.4473, 0.7985], ["O", 0.4459, 0.6407, 0.7016], ["O", 0.1808, 0.5639, 0.7556], ["Ge", 0.681, 0.0229, 0.657], ["O", 0.1781, 0.9826, 0.6897], ["O", 0.9013, 0.0763, 0.8591], ["O", 0.9664, 0.3119, 0.7295], ["O", 0.8341, 0.8471, 0.9189], ["In", 0.5126, 0.8633, 0.9347], ["O", 0.5312, 0.0395, 0.76], ["O", 0.3123, 0.3315, 0.909], ["O", 0.799, 0.1861, 0.779], ["O", 0.6385, 0.3172, 0.9609], ["In", 0.166, 0.665, 0.9336], ["O", 0.1948, 0.2766, 0.7681], ["O", 0.8197, 0.1691, 0.6417], ["Ge", 0.0387, 0.7015, 0.8696], ["O", 0.8866, 0.7886, 0.7134], ["O", 0.1359, 0.5331, 0.691], ["O", 0.3, 0.6427, 0.811], ["O", 0.1616, 0.8155, 0.9613], ["In", 0.954, 0.9456, 0.8811], ["O", 0.4872, 0.1871, 0.9085], ["O", 0.6252, 0.5385, 0.7564], ["In", 0.1729, 0.1663, 0.6704], ["O", 0.5325, 0.6047, 0.8085], ["In", 0.3547, 0.998, 0.6687], ["Ge", 0.6738, 0.6167, 0.7894], ["Ge", 0.3443, 0.8437, 0.8714], ["Ge", 0.1818, 0.1171, 0.7701], ["O", 0.9586, 0.7894, 0.8535], ["O", 0.0209, 0.4938, 0.9592], ["O", 0.1098, 0.7314, 0.8042], ["Ge", 0.1567, 0.6684, 0.6642], ["O", 0.4962, 0.4824, 0.6432], ["O", 0.4076, 0.1936, 0.8443], ["In", 0.7612, 0.5694, 0.7256], ["In", 0.7573, 0.9742, 0.7849], ["O", 0.1405, 0.102, 0.8509], ["O", 0.6777, 0.5047, 0.9012], ["O", 0.3448, 0.1349, 0.7621], ["O", 0.3364, 0.1592, 0.9608], ["O", 0.8444, 0.387, 0.6882], ["O", 0.9614, 0.5892, 0.7341], ["O", 0.5288, 0.2074, 0.6859], ["In", 0.3408, 0.5055, 0.6702], ["Ge", 0.0407, 0.1747, 0.8359], ["O", 0.5041, 0.7726, 0.7641], ["O", 0.8372, 0.1476, 0.9601], ["In", 0.9622, 0.7867, 0.8078], ["Ge", 0.8283, 0.0016, 0.9372], ["Ge", 0.4949, 0.1755, 0.9449], ["O", 0.6762, 0.0719, 0.6935], ["O", 0.5004, 0.0052, 0.862], ["Ge", 0.9953, 0.4657, 0.7153], ["O", 0.4414, 0.5054, 0.8645], ["O", 0.6786, 0.3747, 0.6414], ["Ge", 0.6622, 0.2083, 0.7685], ["O", 0.685, 0.496, 0.6852], ["O", 0.3401, 0.8308, 0.9092], ["In", 0.8208, 0.4054, 0.822], ["O", 0.9893, 0.5294, 0.6411], ["O", 0.2254, 0.9086, 0.8604], ["O", 0.1817, 0.6741, 0.8627], ["O", 0.9748, 0.1386, 0.9162], ["In", 0.2413, 0.5112, 0.8658], ["O", 0.1933, 0.8253, 0.6419], ["O", 0.0171, 0.6905, 0.9071], ["O", 0.4254, 0.7327, 0.8639], ["In", 0.0107, 0.8366, 0.9392], ["Ge", 0.5526, 0.1603, 0.8365], ["In", 0.021, 0.3011, 0.7713], ["Ge", 0.366, 0.9946, 0.7733], ["In", 0.1719, 0.1629, 0.9336], ["O", 0.3875, 0.009, 0.8118], ["Ge", 0.8342, 0.5212, 0.6605], ["O", 0.7902, 0.5733, 0.807], ["O", 0.8422, 0.6711, 0.9615], ["O", 0.2596, 0.8416, 0.754], ["In", 0.965, 0.8482, 0.6677], ["In", 0.3383, 0.4954, 0.936], ["O", 0.3473, 0.6798, 0.9584], ["Ge", 0.6874, 0.2341, 0.7006], ["O", 0.9686, 0.0376, 0.6906], ["O", 0.0542, 0.0083, 0.6388], ["O", 0.1741, 0.4963, 0.9097], ["O", 0.9967, 0.6728, 0.6809], ["Ge", 0.9219, 0.961, 0.7244], ["O", 0.2755, 0.8006, 0.694], ["O", 0.5067, 0.5164, 0.9609], ["O", 0.8105, 0.9947, 0.7426], ["Ge", 0.5116, 0.3494, 0.6652], ["O", 0.182, 0.3316, 0.6455], ["In", 0.3586, 0.7067, 0.7302]]}, "structure_after_r2scan": {"lattice_angstrom": [[9.567, 5.524, 0.0], [-9.567, 5.524, 0.0], [0.0, 0.0, 46.531]], "sites_fractional": [["Ga", 0.9994, 0.5003, 0.6019], ["Ga", 0.1677, 0.8309, 0.603], ["Ga", 0.0063, 0.001, 0.6024], ["Ga", 0.1686, 0.3301, 0.6056], ["Ga", 0.3253, 0.6621, 0.6042], ["Ga", 0.3395, 0.1675, 0.6032], ["Ga", 0.5009, 0.495, 0.6026], ["Ga", 0.6668, 0.8333, 0.6015], ["Ga", 0.5019, 0.9988, 0.6031], ["Ga", 0.6689, 0.3345, 0.6019], ["Ga", 0.834, 0.6659, 0.6016], ["Ga", 0.8359, 0.1675, 0.603], ["N", 0.165, 0.6649, 0.5883], ["N", 0.3354, 0.9987, 0.5898], ["N", 0.1726, 0.1678, 0.5895], ["N", 0.3336, 0.499, 0.5905], ["N", 0.4971, 0.8289, 0.5904], ["N", 0.5023, 0.3317, 0.5882], ["N", 0.6658, 0.6668, 0.5896], ["N", 0.8358, 0.9995, 0.5893], ["N", 0.6672, 0.1659, 0.5893], ["N", 0.8339, 0.5, 0.5881], ["N", 0.0024, 0.8317, 0.589], ["N", 0.0038, 0.3339, 0.5904], ["Ga", 0.1667, 0.6668, 0.547], ["Ga", 0.3337, 0.0, 0.5475], ["Ga", 0.1681, 0.1678, 0.5476], ["Ga", 0.3329, 0.4998, 0.5481], ["Ga", 0.4989, 0.8322, 0.5477], ["Ga", 0.5, 0.3328, 0.5469], ["Ga", 0.6664, 0.6666, 0.5473], ["Ga", 0.8339, 0.0003, 0.5474], ["Ga", 0.6666, 0.1667, 0.5473], ["Ga", 0.8335, 0.5, 0.5467], ["Ga", 0.0008, 0.8332, 0.5471], ["Ga", 0.0012, 0.3336, 0.5478], ["N", 0.0, 0.5, 0.5334], ["N", 0.1667, 0.8333, 0.5334], ["N", 0.0, 0.0, 0.5334], ["N", 0.1667, 0.3333, 0.5334], ["N", 0.3333, 0.6667, 0.5334], ["N", 0.3333, 0.1667, 0.5334], ["N", 0.5, 0.5, 0.5334], ["N", 0.6667, 0.8333, 0.5334], ["N", 0.5, 0.0, 0.5334], ["N", 0.6667, 0.3333, 0.5334], ["N", 0.8333, 0.6667, 0.5334], ["N", 0.8333, 0.1667, 0.5334], ["Ga", 0.0, 0.5, 0.4914], ["Ga", 0.1667, 0.8333, 0.4914], ["Ga", 0.0, 0.0, 0.4914], ["Ga", 0.1667, 0.3333, 0.4914], ["Ga", 0.3333, 0.6667, 0.4914], ["Ga", 0.3333, 0.1667, 0.4914], ["Ga", 0.5, 0.5, 0.4914], ["Ga", 0.6667, 0.8333, 0.4914], ["Ga", 0.5, 0.0, 0.4914], ["Ga", 0.6667, 0.3333, 0.4914], ["Ga", 0.8333, 0.6667, 0.4914], ["Ga", 0.8333, 0.1667, 0.4914], ["N", 0.1667, 0.6667, 0.4776], ["N", 0.3333, 1.0, 0.4776], ["N", 0.1667, 0.1667, 0.4776], ["N", 0.3333, 0.5, 0.4776], ["N", 0.5, 0.8333, 0.4776], ["N", 0.5, 0.3333, 0.4776], ["N", 0.6667, 0.6667, 0.4776], ["N", 0.8333, 1.0, 0.4776], ["N", 0.6667, 0.1667, 0.4776], ["N", 0.8333, 0.5, 0.4776], ["N", 0.0, 0.8333, 0.4776], ["N", 1.0, 0.3333, 0.4776], ["Ga", 0.1667, 0.6667, 0.4355], ["Ga", 0.3333, 1.0, 0.4355], ["Ga", 0.1667, 0.1667, 0.4355], ["Ga", 0.3333, 0.5, 0.4355], ["Ga", 0.5, 0.8333, 0.4355], ["Ga", 0.5, 0.3333, 0.4355], ["Ga", 0.6667, 0.6667, 0.4355], ["Ga", 0.8333, 1.0, 0.4355], ["Ga", 0.6667, 0.1667, 0.4355], ["Ga", 0.8333, 0.5, 0.4355], ["Ga", 0.0, 0.8333, 0.4355], ["Ga", 1.0, 0.3333, 0.4355], ["N", 0.0, 0.5, 0.4218], ["N", 0.1667, 0.8333, 0.4218], ["N", 0.0, 0.0, 0.4218], ["N", 0.1667, 0.3333, 0.4218], ["N", 0.3333, 0.6667, 0.4218], ["N", 0.3333, 0.1667, 0.4218], ["N", 0.5, 0.5, 0.4218], ["N", 0.6667, 0.8333, 0.4218], ["N", 0.5, 0.0, 0.4218], ["N", 0.6667, 0.3333, 0.4218], ["N", 0.8333, 0.6667, 0.4218], ["N", 0.8333, 0.1667, 0.4218], ["Ga", 0.0, 0.5, 0.3797], ["Ga", 0.1667, 0.8333, 0.3797], ["Ga", 0.0, 0.0, 0.3797], ["Ga", 0.1667, 0.3333, 0.3797], ["Ga", 0.3333, 0.6667, 0.3797], ["Ga", 0.3333, 0.1667, 0.3797], ["Ga", 0.5, 0.5, 0.3797], ["Ga", 0.6667, 0.8333, 0.3797], ["Ga", 0.5, 0.0, 0.3797], ["Ga", 0.6667, 0.3333, 0.3797], ["Ga", 0.8333, 0.6667, 0.3797], ["Ga", 0.8333, 0.1667, 0.3797], ["N", 0.1667, 0.6667, 0.366], ["N", 0.3333, 1.0, 0.366], ["N", 0.1667, 0.1667, 0.366], ["N", 0.3333, 0.5, 0.366], ["N", 0.5, 0.8333, 0.366], ["N", 0.5, 0.3333, 0.366], ["N", 0.6667, 0.6667, 0.366], ["N", 0.8333, 1.0, 0.366], ["N", 0.6667, 0.1667, 0.366], ["N", 0.8333, 0.5, 0.366], ["N", 0.0, 0.8333, 0.366], ["N", 1.0, 0.3333, 0.366], ["H", 0.3333, 1.0, 0.344], ["H", 0.1667, 0.1667, 0.344], ["H", 0.3333, 0.5, 0.344], ["H", 0.5, 0.8333, 0.344], ["H", 0.6667, 0.6667, 0.344], ["H", 0.6667, 0.1667, 0.344], ["H", 0.8333, 0.5, 0.344], ["H", 0.0, 0.8333, 0.344], ["H", 1.0, 0.3333, 0.344], ["Ga", 0.9998, 0.5006, 0.9985], ["Ga", 0.1667, 0.8333, 0.9999], ["Ga", 0.9971, 0.0012, 0.0017], ["Ga", 0.1646, 0.3336, 0.9997], ["Ga", 0.3332, 0.6686, 0.9995], ["Ga", 0.3309, 0.1675, 0.0009], ["Ga", 0.5001, 0.5017, 0.0], ["Ga", 0.6683, 0.8374, 0.0009], ["Ga", 0.4993, 0.0048, 0.0001], ["Ga", 0.6642, 0.3336, 0.9995], ["Ga", 0.8337, 0.6676, 0.0005], ["Ga", 0.8312, 0.1653, 0.0006], ["N", 0.1666, 0.6663, 0.0134], ["N", 0.3319, 0.0008, 0.014], ["N", 0.1655, 0.1681, 0.0139], ["N", 0.3322, 0.5016, 0.0132], ["N", 0.499, 0.8363, 0.013], ["N", 0.498, 0.3349, 0.014], ["N", 0.6666, 0.6692, 0.0138], ["N", 0.8322, 0.0009, 0.0152], ["N", 0.6661, 0.1678, 0.014], ["N", 0.8328, 0.4993, 0.013], ["N", 0.0009, 0.8351, 0.014], ["N", 0.9985, 0.334, 0.0134], ["Ga", 0.1664, 0.6662, 0.0554], ["Ga", 0.3331, 0.9999, 0.0558], ["Ga", 0.1668, 0.1672, 0.0559], ["Ga", 0.3332, 0.5002, 0.0554], ["Ga", 0.4996, 0.8338, 0.0554], ["Ga", 0.5001, 0.3337, 0.0557], ["Ga", 0.6667, 0.6669, 0.0557], ["Ga", 0.8332, 0.0003, 0.0564], ["Ga", 0.6666, 0.1669, 0.0557], ["Ga", 0.8334, 0.4994, 0.0552], ["Ga", 0.0003, 0.8334, 0.0558], ["Ga", 0.9999, 0.3338, 0.0554], ["N", 0.0, 0.5, 0.0696], ["N", 0.1667, 0.8333, 0.0696], ["N", 0.0, 0.0, 0.0696], ["N", 0.1667, 0.3333, 0.0696], ["N", 0.3333, 0.6667, 0.0696], ["N", 0.3333, 0.1667, 0.0696], ["N", 0.5, 0.5, 0.0696], ["N", 0.6667, 0.8333, 0.0696], ["N", 0.5, 0.0, 0.0696], ["N", 0.6667, 0.3333, 0.0696], ["N", 0.8333, 0.6667, 0.0696], ["N", 0.8333, 0.1667, 0.0696], ["Ga", 0.0, 0.5, 0.1116], ["Ga", 0.1667, 0.8333, 0.1116], ["Ga", 0.0, 0.0, 0.1116], ["Ga", 0.1667, 0.3333, 0.1116], ["Ga", 0.3333, 0.6667, 0.1116], ["Ga", 0.3333, 0.1667, 0.1116], ["Ga", 0.5, 0.5, 0.1116], ["Ga", 0.6667, 0.8333, 0.1116], ["Ga", 0.5, 0.0, 0.1116], ["Ga", 0.6667, 0.3333, 0.1116], ["Ga", 0.8333, 0.6667, 0.1116], ["Ga", 0.8333, 0.1667, 0.1116], ["N", 0.1667, 0.6667, 0.1254], ["N", 0.3333, 1.0, 0.1254], ["N", 0.1667, 0.1667, 0.1254], ["N", 0.3333, 0.5, 0.1254], ["N", 0.5, 0.8333, 0.1254], ["N", 0.5, 0.3333, 0.1254], ["N", 0.6667, 0.6667, 0.1254], ["N", 0.8333, 1.0, 0.1254], ["N", 0.6667, 0.1667, 0.1254], ["N", 0.8333, 0.5, 0.1254], ["N", 0.0, 0.8333, 0.1254], ["N", 1.0, 0.3333, 0.1254], ["Ga", 0.1667, 0.6667, 0.1674], ["Ga", 0.3333, 1.0, 0.1674], ["Ga", 0.1667, 0.1667, 0.1674], ["Ga", 0.3333, 0.5, 0.1674], ["Ga", 0.5, 0.8333, 0.1674], ["Ga", 0.5, 0.3333, 0.1674], ["Ga", 0.6667, 0.6667, 0.1674], ["Ga", 0.8333, 1.0, 0.1674], ["Ga", 0.6667, 0.1667, 0.1674], ["Ga", 0.8333, 0.5, 0.1674], ["Ga", 0.0, 0.8333, 0.1674], ["Ga", 1.0, 0.3333, 0.1674], ["N", 0.0, 0.5, 0.1812], ["N", 0.1667, 0.8333, 0.1812], ["N", 0.0, 0.0, 0.1812], ["N", 0.1667, 0.3333, 0.1812], ["N", 0.3333, 0.6667, 0.1812], ["N", 0.3333, 0.1667, 0.1812], ["N", 0.5, 0.5, 0.1812], ["N", 0.6667, 0.8333, 0.1812], ["N", 0.5, 0.0, 0.1812], ["N", 0.6667, 0.3333, 0.1812], ["N", 0.8333, 0.6667, 0.1812], ["N", 0.8333, 0.1667, 0.1812], ["Ga", 0.0, 0.5, 0.2233], ["Ga", 0.1667, 0.8333, 0.2233], ["Ga", 0.0, 0.0, 0.2233], ["Ga", 0.1667, 0.3333, 0.2233], ["Ga", 0.3333, 0.6667, 0.2233], ["Ga", 0.3333, 0.1667, 0.2233], ["Ga", 0.5, 0.5, 0.2233], ["Ga", 0.6667, 0.8333, 0.2233], ["Ga", 0.5, 0.0, 0.2233], ["Ga", 0.6667, 0.3333, 0.2233], ["Ga", 0.8333, 0.6667, 0.2233], ["Ga", 0.8333, 0.1667, 0.2233], ["N", 0.1667, 0.6667, 0.237], ["N", 0.3333, 1.0, 0.237], ["N", 0.1667, 0.1667, 0.237], ["N", 0.3333, 0.5, 0.237], ["N", 0.5, 0.8333, 0.237], ["N", 0.5, 0.3333, 0.237], ["N", 0.6667, 0.6667, 0.237], ["N", 0.8333, 1.0, 0.237], ["N", 0.6667, 0.1667, 0.237], ["N", 0.8333, 0.5, 0.237], ["N", 0.0, 0.8333, 0.237], ["N", 1.0, 0.3333, 0.237], ["H", 0.3333, 1.0, 0.2589], ["H", 0.1667, 0.1667, 0.2589], ["H", 0.3333, 0.5, 0.2589], ["H", 0.5, 0.8333, 0.2589], ["H", 0.6667, 0.6667, 0.2589], ["H", 0.6667, 0.1667, 0.2589], ["H", 0.8333, 0.5, 0.2589], ["H", 0.0, 0.8333, 0.2589], ["H", 1.0, 0.3333, 0.2589], ["Ge", 0.5476, 0.6806, 0.873], ["O", 0.3664, 0.3193, 0.6864], ["In", 0.7318, 0.1219, 0.8787], ["O", 0.4902, 0.0187, 0.9596], ["Ge", 0.1199, 0.5991, 0.7809], ["O", 0.166, 0.3313, 0.9597], ["O", 0.1129, 0.9741, 0.802], ["O", 0.7006, 0.879, 0.6513], ["O", 0.5195, 0.6751, 0.912], ["O", 0.7428, 0.2258, 0.8392], ["O", 0.0963, 0.348, 0.8415], ["Ge", 0.7659, 0.4333, 0.8867], ["O", 0.6591, 0.2745, 0.7383], ["Ge", 0.2332, 0.0263, 0.8352], ["O", 0.5542, 0.8555, 0.8104], ["O", 0.833, 0.6715, 0.6416], ["O", 0.032, 0.9276, 0.7464], ["In", 0.4527, 0.3298, 0.8835], ["In", 0.9781, 0.3293, 0.9341], ["O", 0.1018, 0.9872, 0.9068], ["O", 0.985, 0.0048, 0.9618], ["In", 0.1071, 0.8091, 0.7181], ["O", 0.587, 0.2492, 0.8], ["O", 0.9032, 0.5265, 0.8609], ["In", 0.6752, 0.6443, 0.9351], ["O", 0.6263, 0.3432, 0.861], ["Ge", 0.4427, 0.6998, 0.7925], ["O", 0.6899, 0.9919, 0.9131], ["O", 0.7171, 0.7717, 0.8609], ["O", 0.9523, 0.1051, 0.8035], ["O", 0.5212, 0.9901, 0.644], ["O", 0.8154, 0.3173, 0.9026], ["O", 0.3748, 0.1714, 0.6428], ["O", 0.6775, 0.8628, 0.9611], ["O", 0.7714, 0.7725, 0.7856], ["O", 0.2739, 0.6241, 0.6432], ["O", 0.9865, 0.419, 0.7888], ["O", 0.4548, 0.6317, 0.6955], ["O", 0.1467, 0.5474, 0.7454], ["Ge", 0.6875, 0.0292, 0.6594], ["O", 0.196, 0.9925, 0.6927], ["O", 0.8756, 0.0692, 0.8605], ["O", 0.9135, 0.2987, 0.7273], ["O", 0.8259, 0.8496, 0.9195], ["In", 0.5083, 0.8593, 0.935], ["O", 0.4917, 0.0014, 0.7612], ["O", 0.3031, 0.3287, 0.909], ["O", 0.7586, 0.1542, 0.7822], ["O", 0.6355, 0.3125, 0.9608], ["In", 0.1686, 0.6728, 0.933], ["O", 0.1423, 0.2221, 0.7598], ["O", 0.8214, 0.1704, 0.642], ["Ge", 0.0481, 0.7077, 0.8692], ["O", 0.8231, 0.7751, 0.7107], ["O", 0.1292, 0.5266, 0.6907], ["O", 0.2671, 0.6325, 0.8022], ["O", 0.159, 0.8206, 0.9606], ["In", 0.9254, 0.9262, 0.8791], ["O", 0.4835, 0.1848, 0.9088], ["O", 0.6014, 0.5022, 0.7575], ["In", 0.1703, 0.1481, 0.6714], ["O", 0.4893, 0.5748, 0.8047], ["In", 0.3611, 0.9971, 0.67], ["Ge", 0.6396, 0.5878, 0.7898], ["Ge", 0.3586, 0.8528, 0.8693], ["Ge", 0.1487, 0.0764, 0.7683], ["O", 0.972, 0.7953, 0.8519], ["O", 0.0157, 0.5004, 0.9589], ["O", 0.0301, 0.6529, 0.8048], ["Ge", 0.1497, 0.6629, 0.6632], ["O", 0.494, 0.471, 0.6417], ["O", 0.3927, 0.1839, 0.8439], ["In", 0.7353, 0.5615, 0.7252], ["In", 0.7403, 0.9544, 0.791], ["O", 0.1243, 0.0945, 0.85], ["O", 0.6758, 0.5065, 0.9032], ["O", 0.3106, 0.0939, 0.7608], ["O", 0.3299, 0.159, 0.9606], ["O", 0.8381, 0.3969, 0.6893], ["O", 0.9391, 0.5895, 0.7341], ["O", 0.5426, 0.2061, 0.6847], ["In", 0.3369, 0.4883, 0.6668], ["Ge", 0.0217, 0.1695, 0.8376], ["O", 0.4725, 0.7307, 0.7563], ["O", 0.8357, 0.1538, 0.9612], ["In", 0.9298, 0.7649, 0.8081], ["Ge", 0.8281, 0.0057, 0.9393], ["Ge", 0.4877, 0.1726, 0.9453], ["O", 0.6822, 0.0706, 0.6957], ["O", 0.5173, 0.0231, 0.86], ["Ge", 0.9954, 0.4744, 0.7175], ["O", 0.4316, 0.5019, 0.8647], ["O", 0.6811, 0.377, 0.641], ["Ge", 0.6219, 0.1724, 0.7697], ["O", 0.6752, 0.4976, 0.6841], ["O", 0.347, 0.8337, 0.9074], ["In", 0.8456, 0.4258, 0.818], ["O", 0.9865, 0.5315, 0.6408], ["O", 0.2276, 0.9095, 0.8632], ["O", 0.1854, 0.6754, 0.8612], ["O", 0.9652, 0.1458, 0.9167], ["In", 0.236, 0.5117, 0.8659], ["O", 0.2049, 0.8253, 0.6419], ["O", 0.0174, 0.6921, 0.9066], ["O", 0.4251, 0.7324, 0.8614], ["In", 0.0044, 0.8361, 0.9383], ["Ge", 0.5564, 0.1813, 0.8374], ["In", 0.9666, 0.2426, 0.766], ["Ge", 0.3274, 0.9549, 0.7756], ["In", 0.1614, 0.1599, 0.9329], ["O", 0.3415, 0.9732, 0.8129], ["Ge", 0.8333, 0.5249, 0.6614], ["O", 0.7489, 0.5498, 0.8113], ["O", 0.8378, 0.6742, 0.9613], ["O", 0.2052, 0.7961, 0.7598], ["In", 0.8676, 0.8468, 0.6665], ["In", 0.3357, 0.4968, 0.9355], ["O", 0.343, 0.6793, 0.9584], ["Ge", 0.699, 0.2361, 0.7036], ["O", 0.9623, 0.0394, 0.6945], ["O", 0.0259, 0.9953, 0.6412], ["O", 0.1691, 0.4979, 0.91], ["O", 0.9987, 0.6724, 0.6814], ["Ge", 0.901, 0.9454, 0.7264], ["O", 0.2781, 0.7961, 0.6945], ["O", 0.5028, 0.5175, 0.9607], ["O", 0.8283, 0.0122, 0.7492], ["Ge", 0.5151, 0.3428, 0.6648], ["O", 0.1766, 0.3133, 0.6451], ["In", 0.3421, 0.677, 0.7218]]}, "definitions": "The barrier for holes is the channel's valence edge less the insulator's, and that for electrons is the insulator's conduction edge less the channel's. By our own rule, the glass's valence edge passes over one filled level for every 20 anions, which in oxides usually puts it 0.2 to 0.7 eV under the highest, and with nitrogen can put it further. Its conduction edge passes over up to as many empty levels that are spread over fewer than ten atoms.", "run_times": ["r²SCAN and HSE06 on the channel's crystal (4 atoms): 11 s on 16 vCPUs (Intel Xeon).", "melt, quench and vibrations of the glass with PET-MAD, 6 runs (110 atoms): 1,617 to 2,341 s each on 4 vCPUs (AMD EPYC).", "r²SCAN relaxation of the glass in the DFT code, 6 runs (110 atoms): 145 to 661 s each on 16 vCPUs (AMD EPYC).", "levels of the glass in the DFT code, once with HSE06 and twice with dielectric-dependent PBE0, 6 runs (110 atoms): 272 to 592 s each on 16 vCPUs (AMD EPYC, Intel Xeon).", "melt and quench of the insulator on the channel with PET-MAD, 10 runs (298 atoms): 800 to 2,537 s each on 16 vCPUs (AMD EPYC, Intel Xeon).", "r²SCAN relaxation of the stack in the DFT code, 10 runs (388 atoms): 312 to 782 s each on 16 vCPUs (AMD EPYC, Intel Xeon)."]}